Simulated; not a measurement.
{"material": "amorphous Ga₅Se₈₁S₁₄", "family": "selector and phase-change alloys", "design": {"base": "Se", "second": "Ga", "second_percent": 5, "third": "S", "third_percent": 14, "fourth": null, "fourth_percent": 0}, "nominal_atomic_percent": {"Ga": 5.0, "S": 14.0, "Se": 81.0}, "method": "One cell of this glass, which learned potentials quenched from the melt and DFT then relaxed. One cell's values scatter about the glass's. The melts were cooled under a load, which was chosen to bring six trial glasses near their measured densities. So fast a quench leaves more disorder than a real glass has, and the composition may really crystallise or unmix. VASP then calculated the cells in r²SCAN+rVV10 at one k-point, without spin. A cell counts as relaxed if no force is over 0.15 eV/Å. A learned potential proposes how the ions follow a strain or a field, and directions in which it slides are pinned. That can leave one cell's modulus a fifth too high. The moduli are Voigt's averages, an upper bound. Neighbours are counted within 0.4 Å of the sum of their covalent radii but not across four-membered rings, and their means are over the atoms. The mean bond length averages each kind of bond's median. The formation energy is from the elements' crystals and molecules, whose runs had their own cutoff and k-meshes, with no correction. The electrons' responses are plain r²SCAN's. The spectrum is of independent electrons on a finer mesh, with the empty bands raised by HSE06's shift. Tauc's line is fitted where α is 100,000 to 400,000 per cm. The index is at 1550 nm, from that spectrum alone. The index leaves out the defects' absorption, below the Tauc gap or under 0.25 eV in r²SCAN. A nearly gapless cell's index can be a fifth from the others'.", "check_against_measurements": {"summary": "Against measurements on chalcogenide films and glasses, this method's mean error, and its root-mean-square error in a change, were: density 3% low and 4% (32 cases, and 1 with no value); Young's modulus 14% low and 20% (32 cases); index 7% high and 11% (18 cases); dielectric constant κ 4% high and 24% (8 cases, and 2 with no value); Tauc gap 22% low and 29% (27 cases). Over amorphous materials of all sorts, they were 1% high and 2% for 50 bond lengths, and 1% high and 13% for 53 coordination numbers. Between like materials the Tauc gap did no better than predicting no change. There were too few cases to judge dielectric constant κ. No formation energy or thermal conductivity was compared.", "properties": {"density": {"bar": "met", "least_change_taken_as_resolved": "10%"}, "Young's modulus": {"bar": "missed, with an error in a change of 20%, against a bar of 13% and 44% for predicting no change", "least_change_taken_as_resolved": "22%"}, "refractive index": {"bar": "missed, with an error in a change of 11%, against a bar of 3.5% and 22% for predicting no change", "least_change_taken_as_resolved": "13%"}, "mean bond length": {"bar": "missed, with an error in a change of 2.7% among films, against a bar of 2% and 22% for predicting no change", "least_change_taken_as_resolved": "4%"}, "mean coordination number": {"bar": "missed, with an error in a change of 13% (15% among films), against a bar of 10% and 69% for predicting no change", "least_change_taken_as_resolved": "17%"}}, "failed": {"Tauc gap, between like materials": "an error in a change of 29%, against a bar of 9% and 24% for predicting no change"}}, "atoms_in_the_cell": {"Ga": 4, "S": 14, "Se": 80}, "density_g_per_cm3": 3.971, "youngs_modulus_gpa": 12.806, "mean_coordination": 2.102, "mean_bond_length_angstrom": 2.328, "formation_energy_ev_per_atom": 0.04, "refractive_index": 2.575, "tauc_gap_ev": 1.495, "bulk_modulus_gpa": 10.711, "shear_modulus_gpa": 4.923, "hse06_gap_between_levels_at_gamma_ev": 0.356, "failures": ["It gave no response to a field. Its gap in r²SCAN is under 0.25 eV, which is too narrow for a finite field."], "structure_from_the_learned_potential": {"cubic_cell_side_angstrom": 14.293, "positions_angstrom": {"Ga": [[5.918, 9.316, 12.643], [2.129, 6.046, 11.014], [6.308, 9.377, 9.227], [5.538, 5.947, 10.679]], "S": [[12.141, 6.449, 0.304], [5.997, 8.572, 0.489], [2.193, 12.02, 7.37], [2.285, 9.365, 2.342], [12.833, 12.05, 5.566], [2.155, 1.534, 6.192], [1.151, 2.231, 9.348], [3.053, 0.361, 13.318], [8.071, 10.649, 8.528], [6.42, 9.157, 5.687], [4.835, 5.075, 12.679], [13.743, 12.068, 3.831], [4.919, 10.957, 10.114], [0.135, 6.468, 5.311]], "Se": [[9.844, 2.933, 11.25], [12.013, 7.551, 12.729], [5.859, 3.369, 5.745], [6.797, 5.425, 5.075], [1.144, 1.14, 12.637], [2.374, 10.715, 0.701], [11.699, 11.065, 12.136], [3.992, 13.184, 7.893], [11.447, 0.136, 10.274], [11.274, 10.314, 2.568], [1.906, 12.941, 1.76], [10.421, 6.872, 1.651], [10.464, 0.489, 2.517], [1.747, 12.518, 3.977], [0.691, 11.057, 10.438], [4.669, 9.972, 4.55], [7.898, 2.162, 6.032], [11.667, 6.317, 7.39], [3.165, 4.538, 5.05], [12.548, 0.165, 1.411], [9.467, 13.456, 7.232], [1.8, 7.735, 5.964], [9.428, 9.114, 7.713], [3.571, 6.779, 4.693], [7.17, 6.749, 0.043], [7.074, 11.425, 12.536], [11.314, 8.114, 3.405], [9.712, 3.47, 0.533], [11.509, 10.186, 8.223], [14.007, 13.49, 12.662], [8.412, 3.802, 12.939], [2.063, 6.146, 0.365], [1.06, 4.079, 14.102], [8.596, 10.833, 14.257], [7.608, 0.435, 4.497], [13.2, 9.57, 13.135], [8.248, 0.137, 9.016], [0.096, 8.799, 2.657], [12.165, 0.629, 12.433], [0.49, 12.593, 8.618], [3.812, 9.818, 11.683], [3.705, 6.446, 9.286], [13.385, 3.735, 1.292], [1.203, 9.05, 9.391], [5.346, 2.641, 9.478], [3.038, 3.999, 11.968], [0.114, 5.619, 9.744], [11.208, 1.698, 6.012], [0.321, 6.537, 3.086], [5.147, 12.192, 4.031], [11.847, 3.642, 4.768], [5.978, 1.307, 11.399], [13.487, 7.772, 9.575], [7.827, 4.802, 3.081], [10.417, 6.207, 9.379], [9.682, 11.145, 4.073], [10.43, 12.196, 13.776], [3.539, 1.626, 2.739], [4.096, 0.514, 6.148], [13.941, 1.768, 2.412], [2.104, 3.236, 7.628], [9.057, 1.176, 0.828], [2.682, 3.758, 2.795], [7.075, 7.856, 11.015], [5.664, 13.948, 0.654], [10.433, 5.25, 5.663], [5.738, 1.662, 1.747], [1.698, 7.589, 12.842], [6.959, 4.288, 9.598], [6.235, 5.079, 1.353], [5.421, 8.109, 7.397], [7.874, 10.02, 3.189], [13.295, 2.369, 8.946], [13.138, 0.928, 7.016], [12.842, 9.866, 6.369], [6.676, 11.987, 2.159], [11.411, 4.604, 10.875], [9.339, 13.385, 10.783], [4.255, 14.06, 11.515], [7.598, 12.819, 5.971]]}}, "structure_relaxed_by_dft": {"cubic_cell_side_angstrom": 14.336, "positions_angstrom": {"Ga": [[5.765, 9.224, 12.731], [2.328, 6.078, 10.76], [6.806, 9.313, 9.509], [5.66, 6.085, 10.56]], "S": [[12.407, 6.509, 0.22], [5.338, 8.497, 0.486], [2.865, 12.288, 7.796], [2.15, 9.229, 2.486], [12.501, 11.881, 5.362], [1.82, 1.601, 6.034], [1.004, 2.452, 9.222], [2.666, 14.319, 13.438], [8.636, 10.704, 9.397], [6.769, 9.278, 5.807], [4.983, 4.934, 12.478], [13.443, 12.006, 3.646], [5.173, 10.861, 9.907], [0.27, 6.387, 5.424]], "Se": [[9.873, 3.117, 11.24], [12.254, 7.559, 12.653], [6.031, 3.471, 5.614], [6.99, 5.488, 4.874], [1.046, 0.976, 12.368], [2.2, 10.561, 0.833], [11.689, 11.045, 12.0], [3.787, 14.185, 8.437], [11.095, 14.134, 10.549], [10.733, 10.259, 2.346], [2.042, 12.816, 2.021], [10.548, 6.642, 1.442], [11.045, 0.341, 2.594], [1.412, 12.263, 4.115], [0.46, 11.158, 10.169], [4.645, 9.771, 5.22], [8.091, 2.258, 5.823], [11.78, 6.329, 7.386], [3.177, 4.497, 4.968], [13.049, 0.11, 1.327], [9.358, 13.622, 7.459], [1.799, 7.786, 5.919], [9.645, 9.397, 7.958], [3.865, 6.668, 5.063], [7.297, 7.515, 0.755], [7.065, 11.273, 12.591], [11.032, 8.063, 3.244], [9.888, 3.095, 0.607], [11.858, 10.275, 8.228], [13.878, 13.441, 12.363], [8.576, 3.719, 13.141], [2.187, 6.04, 0.163], [1.096, 4.046, 13.892], [8.689, 10.571, 14.146], [7.733, 0.367, 4.518], [13.263, 9.679, 13.069], [8.405, 0.939, 8.849], [14.262, 8.725, 2.798], [11.959, 0.384, 12.718], [0.693, 12.343, 8.12], [3.871, 9.964, 11.451], [3.912, 6.834, 9.184], [13.57, 3.672, 0.997], [1.379, 9.088, 9.52], [4.568, 3.162, 9.306], [3.368, 3.869, 11.53], [0.243, 5.602, 9.578], [11.394, 1.574, 6.031], [0.097, 6.454, 3.154], [4.615, 12.072, 4.914], [12.256, 3.496, 4.911], [5.678, 1.06, 12.158], [13.708, 7.799, 9.543], [8.032, 4.776, 2.896], [10.44, 6.347, 9.321], [9.25, 11.236, 3.842], [10.374, 12.119, 13.654], [3.72, 1.826, 2.494], [3.908, 1.005, 6.372], [14.325, 1.842, 2.252], [1.358, 3.415, 7.281], [9.378, 0.749, 1.064], [2.753, 3.922, 2.638], [7.233, 7.751, 11.348], [6.307, 0.441, 0.044], [10.757, 5.141, 5.596], [5.945, 2.098, 1.629], [1.847, 7.497, 12.685], [6.655, 4.0, 9.699], [6.568, 5.269, 1.147], [6.717, 7.924, 7.541], [7.15, 10.469, 2.912], [13.166, 1.886, 9.344], [13.013, 0.584, 7.372], [12.72, 9.707, 6.17], [5.64, 12.176, 2.699], [11.4, 4.846, 10.917], [8.757, 14.217, 10.943], [4.152, 13.618, 11.971], [7.478, 13.02, 6.214]]}}, "run_times": ["melt and quench on a learned NEP in LAMMPS, and an anneal on PET-MAD-S 1.6, 6 runs (97 to 102 atoms): 1,039 to 1,304 s each on 4 vCPUs (AMD EPYC).", "r²SCAN+rVV10 relaxation in VASP, 6 runs (97 to 102 atoms): 1,195 to 3,204 s each on 16 vCPUs (AMD EPYC, Intel Xeon).", "r²SCAN response to a field in VASP (97 atoms): 1,667 s on 16 vCPUs (Intel Xeon).", "r²SCAN+rVV10 force constants in VASP (97 atoms): 820 s on 16 vCPUs (Intel Xeon).", "r²SCAN+rVV10 elastic constants in VASP, 5 runs (97 to 102 atoms): 1,092 to 1,786 s each on 16 vCPUs (AMD EPYC).", "HSE06 levels in VASP, 4 runs (97 to 102 atoms): 158 to 357 s each on 16 vCPUs (AMD EPYC, Intel Xeon).", "r²SCAN optical spectrum in VASP, 4 runs (97 to 102 atoms): 649 to 1,224 s each on 16 vCPUs (AMD EPYC, Intel Xeon).", "r²SCAN response to a field in VASP, with no result, 3 runs: 119 to 162 s each on 16 vCPUs (AMD EPYC).", "r²SCAN+rVV10 elastic constants in VASP, with no result: 556 s on 16 vCPUs (AMD EPYC)."]}